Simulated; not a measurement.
{"material": "amorphous Zn₆₄In₃₆ oxide", "family": "amorphous oxide semiconductors", "design": {"base": "Zn", "second": "In", "second_percent": 36, "third": null, "third_percent": 0, "fourth": null, "fourth_percent": 0}, "nominal_atomic_percent": {"In": 16.51, "O": 54.13, "Zn": 29.36}, "method": "One cell of this glass, which learned potentials quenched from the melt and DFT then relaxed. One cell's values scatter about the glass's. Springs kept the hot anions from pairing. So fast a quench leaves more disorder than a real glass has, and the composition may really crystallise or unmix. VASP then calculated the cells in r²SCAN+rVV10 at one k-point, without spin. A cell counts as relaxed if no force is over 0.15 eV/Å. A learned potential proposes how the ions follow a strain or a field, and directions in which it slides are pinned. That can leave one cell's modulus a fifth too high. The moduli are Voigt's averages, an upper bound. Neighbours are counted within 1.32 times the cation's usual distance to its three nearest anions, and their means are over the cations. The mean bond length averages each kind of bond's median. The formation energy is from the elements' crystals and molecules, whose runs had their own cutoff and k-meshes, with no correction. The electrons' responses are plain r²SCAN's. The spectrum is of independent electrons on a finer mesh, with the empty bands raised by HSE06's shift. Tauc's line is fitted where α is 30,000 to 200,000 per cm, and no gap is given where it ends well below the cells' lowest transitions. The index is at 633 nm, from ε∞ in a finite field, with that spectrum's dispersion.", "check_against_measurements": {"summary": "Against measurements on dense films and bulk glasses of oxides and oxynitrides, this method's mean error, and its root-mean-square error in a change, were: density 1% low and 5% (45 cases); Young's modulus 18% low and 21% (29 cases); index 1% high and 3% (34 cases); dielectric constant κ 3% low and 37% (76 cases); Tauc gap 13% low and 23% (31 cases, and 1 with no value). Over amorphous materials of all sorts, they were 1% high and 2% for 50 bond lengths, and 1% high and 13% for 53 coordination numbers. No formation energy or thermal conductivity was compared.", "properties": {"density": {"bar": "met", "least_change_taken_as_resolved": "12%"}, "Young's modulus": {"bar": "missed, with an error in a change of 21% (23% among films), against a bar of 11% and 64% for predicting no change", "least_change_taken_as_resolved": "26%"}, "refractive index": {"bar": "missed, with an error in a change of 4.1% among films, against a bar of 3.5% and 19% for predicting no change", "least_change_taken_as_resolved": "7%"}, "dielectric constant κ": {"bar": "missed, with an error in a change of 37% (45% among films), against a bar of 15% and 90% for predicting no change", "least_change_taken_as_resolved": "57%"}, "mean bond length": {"bar": "missed, with an error in a change of 2.7% among films, against a bar of 2% and 22% for predicting no change", "least_change_taken_as_resolved": "4%"}, "mean coordination number": {"bar": "missed, with an error in a change of 13% (15% among films), against a bar of 10% and 69% for predicting no change", "least_change_taken_as_resolved": "17%"}}}, "atoms_in_the_cell": {"In": 16, "O": 53, "Zn": 29}, "density_g_per_cm3": 6.209, "youngs_modulus_gpa": 106.031, "mean_coordination": 4.689, "mean_bond_length_angstrom": 2.053, "formation_energy_ev_per_atom": -1.634, "bulk_modulus_gpa": 118.278, "shear_modulus_gpa": 39.254, "failures": [], "structure_from_the_learned_potential": {"cubic_cell_side_angstrom": 10.738, "positions_angstrom": {"In": [[5.159, 8.322, 5.579], [6.415, 8.009, 2.663], [3.361, 2.966, 4.78], [8.187, 1.526, 10.367], [2.65, 0.04, 3.478], [10.572, 0.875, 5.636], [7.397, 10.605, 7.805], [1.446, 5.403, 2.372], [8.471, 10.693, 2.839], [2.204, 7.457, 7.864], [10.685, 2.327, 2.169], [6.463, 5.052, 5.11], [9.1, 6.86, 7.814], [8.6, 3.619, 7.365], [2.904, 0.066, 6.728], [0.562, 8.246, 4.917]], "O": [[9.471, 2.96, 9.696], [4.669, 9.517, 2.314], [9.207, 3.824, 2.129], [8.127, 7.54, 9.478], [5.857, 6.517, 1.369], [5.955, 10.323, 9.471], [1.964, 8.868, 3.474], [3.107, 6.424, 1.659], [1.595, 3.231, 9.018], [0.167, 7.96, 8.549], [7.324, 9.558, 1.369], [10.027, 5.037, 7.873], [0.843, 0.149, 9.489], [8.487, 4.201, 5.149], [6.265, 1.838, 0.238], [0.964, 9.927, 6.396], [1.502, 6.833, 6.05], [5.049, 3.994, 8.696], [4.005, 1.559, 7.738], [1.459, 0.826, 1.904], [1.997, 1.329, 5.121], [2.338, 8.471, 0.107], [9.461, 0.883, 1.185], [3.041, 4.794, 3.78], [7.157, 5.409, 7.168], [5.123, 7.047, 9.433], [7.448, 4.766, 10.718], [9.718, 9.3, 3.804], [9.686, 1.552, 3.903], [4.047, 1.636, 3.202], [6.802, 9.377, 4.268], [9.071, 10.341, 6.566], [5.228, 3.437, 5.59], [3.722, 0.683, 0.16], [2.516, 4.055, 6.439], [9.32, 7.359, 5.806], [10.392, 2.378, 7.052], [5.521, 6.752, 4.267], [8.832, 10.534, 9.331], [2.437, 5.927, 9.238], [6.392, 4.187, 3.125], [0.16, 6.516, 3.521], [0.14, 5.788, 0.484], [1.49, 3.54, 1.381], [6.937, 1.36, 3.239], [4.161, 6.81, 6.735], [8.225, 6.758, 2.942], [4.158, 10.135, 5.166], [10.19, 8.753, 0.815], [7.291, 2.001, 7.87], [3.275, 9.296, 8.191], [6.447, 8.897, 7.093], [4.415, 3.654, 1.151]], "Zn": [[10.479, 9.836, 8.157], [3.05, 8.359, 1.961], [2.622, 10.149, 9.938], [5.76, 3.801, 10.495], [0.795, 4.101, 7.22], [3.007, 2.21, 1.207], [7.529, 5.23, 1.937], [3.264, 3.528, 8.203], [5.381, 5.799, 7.937], [1.34, 4.633, 10.225], [5.187, 8.765, 8.632], [5.677, 2.52, 2.219], [8.363, 8.964, 5.336], [9.291, 5.858, 4.464], [5.499, 0.132, 3.823], [8.479, 9.053, 10.585], [5.531, 10.419, 0.754], [0.335, 10.474, 0.671], [2.999, 5.781, 5.474], [9.793, 7.784, 2.403], [9.393, 4.511, 0.166], [4.864, 1.226, 9.454], [3.583, 6.774, 10.558], [0.224, 1.899, 8.976], [8.149, 2.95, 3.658], [5.623, 2.692, 7.25], [0.568, 7.56, 10.45], [4.582, 5.262, 2.383], [6.761, 6.582, 10.368]]}}, "structure_relaxed_by_dft": {"cubic_cell_side_angstrom": 10.7, "positions_angstrom": {"In": [[5.124, 8.305, 5.566], [6.353, 7.993, 2.653], [3.353, 2.947, 4.797], [8.138, 1.523, 10.301], [2.672, 0.028, 3.445], [10.532, 0.845, 5.593], [7.358, 10.58, 7.762], [1.425, 5.366, 2.368], [8.428, 10.648, 2.825], [2.209, 7.41, 7.848], [10.634, 2.307, 2.154], [6.447, 5.053, 5.081], [9.075, 6.811, 7.78], [8.58, 3.593, 7.343], [2.875, 0.087, 6.72], [0.557, 8.219, 4.91]], "O": [[9.46, 2.938, 9.659], [4.618, 9.48, 2.32], [9.178, 3.833, 2.136], [8.131, 7.499, 9.455], [5.815, 6.502, 1.356], [5.945, 10.305, 9.441], [1.982, 8.817, 3.49], [3.076, 6.375, 1.641], [1.65, 3.174, 9.002], [0.182, 7.903, 8.517], [7.276, 9.517, 1.366], [10.026, 4.999, 7.835], [0.845, 0.117, 9.454], [8.455, 4.175, 5.137], [6.23, 1.83, 0.259], [0.96, 9.882, 6.389], [1.519, 6.82, 6.025], [5.086, 4.023, 8.659], [4.036, 1.507, 7.68], [1.444, 0.801, 1.9], [1.973, 1.321, 5.081], [2.333, 8.383, 0.065], [9.403, 0.884, 1.169], [3.018, 4.755, 3.759], [7.199, 5.442, 7.131], [5.112, 7.033, 9.403], [7.428, 4.747, 10.677], [9.696, 9.288, 3.799], [9.648, 1.546, 3.878], [4.049, 1.644, 3.204], [6.773, 9.357, 4.249], [9.02, 10.311, 6.522], [5.233, 3.442, 5.561], [3.702, 0.66, 0.173], [2.536, 4.079, 6.421], [9.308, 7.335, 5.784], [10.359, 2.343, 7.017], [5.464, 6.733, 4.247], [8.804, 10.491, 9.281], [2.502, 5.783, 9.143], [6.347, 4.185, 3.103], [0.152, 6.49, 3.508], [0.136, 5.768, 0.476], [1.463, 3.513, 1.38], [6.917, 1.362, 3.232], [4.161, 6.783, 6.719], [8.162, 6.746, 2.964], [4.144, 10.117, 5.167], [10.14, 8.728, 0.833], [7.259, 2.008, 7.861], [3.266, 9.248, 8.148], [6.448, 8.844, 7.065], [4.368, 3.651, 1.117]], "Zn": [[10.427, 9.782, 8.121], [3.021, 8.301, 1.944], [2.621, 10.087, 9.896], [5.743, 3.793, 10.463], [0.806, 4.018, 7.166], [2.977, 2.201, 1.179], [7.513, 5.215, 1.932], [3.237, 3.945, 8.273], [5.452, 5.832, 7.9], [1.284, 4.571, 10.193], [5.165, 8.755, 8.612], [5.638, 2.518, 2.206], [8.311, 8.912, 5.324], [9.267, 5.822, 4.458], [5.49, 0.182, 3.882], [8.432, 9.034, 10.547], [5.493, 10.406, 0.766], [0.322, 10.44, 0.665], [3.011, 5.785, 5.418], [9.736, 7.757, 2.411], [9.357, 4.49, 0.159], [4.809, 1.24, 9.413], [3.587, 6.699, 10.515], [0.257, 1.871, 8.938], [8.115, 2.932, 3.652], [5.554, 2.681, 7.238], [0.532, 7.541, 10.424], [4.558, 5.232, 2.388], [6.751, 6.58, 10.35]]}}, "run_times": ["melt and quench on the learned potential PET-MAD-S 1.6, 6 runs (96 to 98 atoms): 2,405 to 6,053 s each on 16 vCPUs (AMD EPYC, Intel Xeon).", "r²SCAN+rVV10 relaxation in VASP, 6 runs (96 to 98 atoms): 887 to 26,553 s each on 16 vCPUs (AMD EPYC, Intel Xeon).", "r²SCAN response to a field in VASP, 4 runs (96 to 98 atoms): 1,946 to 3,863 s each on 16 vCPUs (AMD EPYC, Intel Xeon).", "r²SCAN+rVV10 force constants in VASP, 4 runs (96 to 98 atoms): 1,268 to 2,323 s each on 16 vCPUs (AMD EPYC).", "r²SCAN+rVV10 elastic constants in VASP, 5 runs (96 to 98 atoms): 2,190 to 2,639 s each on 16 vCPUs (AMD EPYC, Intel Xeon).", "HSE06 levels in VASP, 4 runs (96 to 98 atoms): 260 to 526 s each on 16 vCPUs (AMD EPYC, Intel Xeon).", "r²SCAN optical spectrum in VASP, 4 runs (96 to 98 atoms): 1,414 to 3,112 s each on 16 vCPUs (AMD EPYC, Intel Xeon).", "r²SCAN+rVV10 elastic constants in VASP, with no result: 4,042 s on 16 vCPUs (Intel Xeon)."]}